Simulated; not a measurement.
{"formula": "Rb4Np3PuO12", "space_group": "Fmmm", "property": "relaxed structure and formation energy", "method": {"name": "r²SCAN", "program": "dft", "known_error": "On compounds of Pa to Cm in our tests, with or without rVV10, it missed over 50 measured formation enthalpies by 0.07 to 0.08 eV per atom and 147 volumes by 2.2% on average."}, "notes": ["A learned potential took the relaxation's first steps, and DFT finished it. No distortion of lower symmetry was looked for, except any that an order of spins or orbitals brings, so the crystal may be unstable against one.", "The values with spin–orbit coupling rest on a further run, with no atom moved and the spins started along c. All the others leave it out. With Pa to Cm we haven't tested the coupling's effect on the formation energy against measurement, and it can differ much between functionals and between programs.", "The hull is built from a list of measured and predicted phases of these elements, in the same method. Most of those were relaxed by a learned potential and then loosely by DFT, which in a few left the potential's cell as it was.", "In our tests the cohesive energies of Th to Cm missed by up to 1 eV per atom.", "The density takes Pu's mass number as 244.", "A label such as Rb1 counts that element's sites, in the structure's order.", "The formation energy is relative to bcc Rb, α-Np, distorted δ-Pu (not its usual form, antiferromagnetic in r²SCAN, unlike the real metal) and O₂ molecules.", "Our list of phases has no other structure of this formula, so none was compared.", "A partly filled 5f shell has several states in r²SCAN, and a calculation can end in one that is up to 0.1 eV per atom above the lowest, with another gap and another ranking of the magnetic orders. An order of the 5f electrons can distort a crystal far more here than it really does: in our tests it strained a cubic one by 3.5%.", "The moments on neptunium and plutonium are the spins alone, without the orbital moment, which opposes the spin and is usually as large or larger. The real moments on neptunium and plutonium, and their order, may be quite different, or they may vanish.", "Neptunium and plutonium have no stable isotopes, so this crystal is radioactive.", "Its band edges weren't searched for again with spin–orbit coupling, so its gap with that may be too wide. Its two gaps alone don't show whether spin–orbit coupling has inverted the bands.", "With spin–orbit coupling a gap in r²SCAN is usually too narrow, unless the bands are inverted, so it needn't be nearer the real one than the gap without.", "r²SCAN can choose the wrong magnetic order, or give one to a crystal that really has none."], "caution": "Some of these results are doubtful; see the notes after them.", "values": {"formation_energy_eV_per_atom": -2.937, "energy_above_hull_meV_per_atom": 49, "cohesive_energy_eV_per_atom": 5.61, "band_gap_eV": 0.77, "density_g_per_cm3": 7.65, "volume_Å3_per_atom": 16.16, "magnetic_order": "antiferromagnetic", "kind_of_order_is_decided_in_this_method": false, "net_moment_μB_per_formula_unit": 0.0, "formation_energy_with_spin_orbit_eV_per_atom": -2.973, "band_gap_with_spin_orbit_eV": 0.32, "dimensions_of_bonding": 3, "is_polar": false, "nearest_neighbours_Å": {"Np–O": 2.03, "Pu–O": 2.14, "Rb–O": 3.05}, "neighbours": {"Rb1 and Rb2": "12 O at 3.05 to 3.07 Å [RbO₁₂ cuboctahedron]", "Np1": "6 O (2 at 2.18 and 4 at 2.27 Å) [NpO₆ octahedron]", "Np2": "6 O (2 at 2.03, 2 at 2.06 and 2 at 2.16 Å) [NpO₆ octahedron]", "Pu": "6 O (2 at 2.14 and 4 at 2.29 Å) [PuO₆ octahedron]", "O1 and O3": "2 Np at 2.06 to 2.27 Å (180° apart) and 4 Rb at 3.05 to 3.06 Å", "O2 and O4": "1 Pu at 2.14 to 2.29 Å, 1 Np at 2.03 to 2.18 Å and 4 Rb at 3.05 to 3.07 Å"}, "shortest_distances_of_other_pairs_Å": {"Rb–Np": 3.74, "Rb–Pu": 3.74}, "lowest_mixture_of_other_formulas": [{"formula": "Rb2NpO4", "space_group": "I4/mmm", "share_of_atoms": 0.7, "formation_energy_eV_per_atom": -2.708, "structure_is_from": "the Materials Project"}, {"formula": "Np2Pu3O10", "space_group": "C2/m", "share_of_atoms": 0.225, "formation_energy_eV_per_atom": -3.623, "structure_is_by_analogy": true}, {"formula": "Np4PuO10", "space_group": "I4/m", "share_of_atoms": 0.075, "formation_energy_eV_per_atom": -3.666, "structure_is_by_analogy": true}], "energy_above_that_mixture_meV_per_atom": 49}, "structure": {"cell": {"a": 8.639, "b": 12.206, "c": 12.259}, "sites": [["Rb", "8d", 0.25, 0, 0.25], ["Rb", "8e", 0.25, 0.25, 0], ["Np", "4a", 0, 0, 0], ["Np", "8c", 0, 0.25, 0.25], ["Pu", "4b", 0, 0, 0.5], ["O", "8f", 0.25, 0.25, 0.25], ["O", "8g", 0.2524, 0, 0], ["O", "16m", 0, 0.1314, 0.1308], ["O", "16m", 0, 0.1315, 0.3666]], "relaxed_in": "r²SCAN", "before_relaxation": {"source": "a calculated one from the Alexandria database", "space_group": "Im-3m", "cell": {"a": 8.667}, "sites": [["Rb", "8c", 0.25, 0.25, 0.25], ["Np", "6b", 0, 0.5, 0.5], ["Pu", "2a", 0, 0, 0], ["O", "12d", 0.25, 0, 0.5], ["O", "12e", 0.2596, 0, 0]]}}, "notes_on_the_results": {"notes": ["The crystal's structure is within 0.1 Å of space group I4/mmm.", "The crystal's relaxation began in space group Im-3m with 20 atoms in the primitive cell, and didn't keep that symmetry.", "Through its 6 O, each Np shares corners with 4 Np (Np–O–Np 180°) and 2 Pu. Through its 6 O, Pu shares corners with 6 Np. That count leaves out Rb.", "The magnetic order is undecided, since the states that were compared may fill their orbitals differently.", "Against the structure on which the magnetic orders were first compared, the lowest one's relaxation shifts atoms by up to 0.11 Å.", "The starting structure's symmetry leaves electrons in a partly filled degenerate level, so strains that split it were tried too, and led to this state.", "Spin–orbit coupling, which the search of orders leaves out, splits an f shell's levels by itself, so the real crystal may gain nothing by distorting.", "Whether the band gap is direct is left open, since the calculated cell, of 40 atoms, is nearly 8 copies of a smaller one, whose bands it folds together. r²SCAN puts the filled 5f levels of neptunium and plutonium too high and the empty ones too low, so the real gap may be much wider than r²SCAN's, as it was by 1.5 to 2 eV in our tests of three dioxides."]}, "run_times": {"relaxation_and_ground_state": ["The learned potential PET-OMat, first guess at the structure, which DFT may not use (20 atoms): 9 s on 4 vCPUs (Intel Xeon).", "r²SCAN single point, 17 runs (20 atoms, spin-polarised): from 47 s (3×3×3 k-mesh) to 4.5 min (4×4×4 k-mesh, light settings) on 4 vCPUs (Intel Xeon), summing to 29 min.", "r²SCAN single point, 29 runs (spin-polarised): from 25 s to 9.0 min (both of those: 40 atoms, 32 k-points, light settings) on 16 vCPUs (Intel Xeon), summing to 51 min.", "r²SCAN relaxation, 9 runs (20 atoms, spin-polarised): from 65 s (5×5×5 k-mesh, 5 steps) to 35 min (108 k-points, 13 steps) on 16 vCPUs (Intel Xeon), summing to 72 min.", "r²SCAN relaxation, 2 runs (spin-polarised, 13 steps): 25 min (20 atoms, 5×5×5 k-mesh) and 55 min (40 atoms, 32 k-points) on 32 vCPUs (Intel Xeon).", "r²SCAN relaxation, with its SCF unconverged, 3 runs (spin-polarised): from 83 s (40 atoms, 32 k-points) to 5.0 min (20 atoms, 108 k-points) on 16 vCPUs, summing to 9.6 min.", "r²SCAN single point with band energies, 4 runs (40 atoms, spin-polarised): from 2.5 min (16 k-points, bands at 9 k-points) to 6.9 min (54 k-points, bands at 89 k-points) on 16 vCPUs (Intel Xeon), summing to 19 min.", "r²SCAN+SOC single point with band energies (40 atoms, 16 k-points, bands at 9 k-points): 25 min on 16 vCPUs (Intel Xeon).", "Together these used 91 vCPU-hours."]}}